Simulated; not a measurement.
{"formula": "Ca2Au3Ga2", "space_group": "Cmcm", "property": "plasma frequency and Fermi velocity", "method": {"name": "r²SCAN", "program": "The DFT code and BoltzTraP2 26.3.1", "known_error": "In our tests on 28 metals, its plasma frequencies missed the measured ones by 13% in the median and were mostly too high, most of all in the magnets Fe and FeSn, at 1.7 and 2.6 times the measured."}, "notes": ["BoltzTraP2 interpolated the bands from 2248 irreducible k-points. The sums over the Fermi surface are at 300 K, without spin–orbit coupling. The plasma frequency is Drude's, unscreened. All electrons are taken to have one mean free path λ, which isn't calculated. Correlations that make electrons heavier are left out."], "structure": {"cell": {"a": 4.235, "b": 19.255, "c": 7.352}, "sites": [["Ca", "4c", 0, 0.0539, 0.25], ["Ca", "4c", 0, 0.8457, 0.25], ["Au", "4c", 0, 0.2222, 0.25], ["Au", "8f", 0, 0.4337, 0.0555], ["Ga", "8f", 0, 0.3064, 0.5548]], "relaxed_in": "r²SCAN", "starting_structure": "a calculated one from the Alexandria database"}, "values": {"plasma_frequency_eV": 3.88, "rms_fermi_velocity_1e5_m_per_s": 5.87, "resistivity_times_mean_free_path_1e-16_ohm_m2": 21.4, "lowest_plasma_frequency_eV": 3.43, "highest_plasma_frequency_eV": 4.42, "resistivity_times_mean_free_path_along_best_axis_1e-16_ohm_m2": 16.8, "resistivity_times_mean_free_path_along_worst_axis_1e-16_ohm_m2": 28.6}, "ground_state": {"method": "r²SCAN", "program": "dft", "energy_above_hull_meV_per_atom": 17, "magnetic_order": "none"}, "notes_on_the_results": {"notes": ["The plasma frequency is 4.42 eV along a, 3.71 along c and 3.43 along b, with a root mean square of 3.88. On their own k-mesh, these sums have 0.36 states per eV and atom at the Fermi level.", "The resistivity times λ is 16.8 × 10⁻¹⁶ Ω m² along a, 21.8 along c and 28.6 along b, with a harmonic mean of 21.4."]}, "run_times": {"this_property": ["r²SCAN single point with band energies, 11 runs (14 atoms, 162 k-points): from 15 s (bands at 62 k-points) to 47 s (bands at 320 k-points) on 16 vCPUs (AMD EPYC), summing to 6.3 min.", "BoltzTraP2, band interpolation and Boltzmann transport, 5 runs (14 atoms): from 5 s (10 bands, 62 irreducible k-points) to 50 s (10 bands, 2,248 irreducible k-points) on 4 vCPUs (AMD EPYC), summing to 83 s.", "Together these used 1.8 vCPU-hours."]}}